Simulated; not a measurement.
{"formula": "LiVO(AsO4)", "space_group": "Pnma", "property": "dielectric response", "method": {"name": "r²SCAN+U (U = 1 eV on V) finite displacements for the vibrations and the Born charges, by forces and Berry phases, and HSE06 perturbation theory for the electronic permittivity, at 0 K, in its magnetic order", "program": "dft", "known_error": "In our tests of this method on magnetic insulators in which HSE06 gave a value, most of them with a U, the electronic permittivity was typically 5% from the measured one (12 crystals, whose mean errors reached 10%), and the static one typically 7% (15, many measured at room temperature, whose mean errors reached 21%)."}, "notes": ["Perturbation theory here doesn't take r²SCAN with spin, so the electronic permittivity is HSE06's, on the same structure.", "The indices and the reflectance, at normal incidence, hold well below the gap and above the vibrations, and the polarisability is by Clausius and Mossotti's relation. A single permittivity is a mean over directions, and the single index and the reflectance follow from the mean electronic permittivity. The principal indices are listed lowest first, and the birefringence is their spread.", "Tensors have x along a and y in the plane of a and b, and a Born tensor is that of the atom at its site's listed position, with a row for each direction of the field. An element's sites are numbered in the structure's order.", "The listed frequencies are harmonic, at Γ and transverse, with each degenerate set given once. Stability away from Γ wasn't calculated.", "The remaining notes are on the crystal's structure and ground state.", "r²SCAN+U can choose the wrong magnetic order, or give one to a crystal that really has none.", "A U can give moments to a compound with one d electron that really has none, as it does the metal SrVO₃, and VO₂, whose ions really pair."], "structure": {"cell": {"a": 7.525, "b": 6.472, "c": 7.457}, "sites": [["Li", "4a", 0, 0, 0], ["V", "4c", 0.1723, 0.25, 0.2739], ["As", "4c", 0.3758, 0.25, 0.874], ["O", "4c", 0.0626, 0.25, 0.5055], ["O", "4c", 0.1885, 0.25, 1.0009], ["O", "4c", 0.3828, 0.25, 0.3313], ["O", "8d", 0.1266, 0.5451, 0.2346]], "relaxed_in": "r²SCAN+U (U = 1 eV on V)", "starting_structure": "a measured one from the Crystallography Open Database"}, "values": {"static_permittivity": 9.94, "electronic_permittivity": 3.51, "ionic_permittivity": 6.43, "refractive_index": 1.87, "principal_refractive_indices": [1.809, 1.881, 1.932], "birefringence": 0.123, "reflectance_below_the_gap": 0.093, "electronic_polarisability_Å3_per_formula_unit": 9.88, "static_permittivity_tensor": [[10.9, 0, 0], [0, 11.4, 0], [0, 0, 7.52]], "electronic_permittivity_tensor": [[3.73, 0, 0], [0, 3.54, 0], [0, 0, 3.27]], "born_charges_e": [{"site": "Li", "mean": 1.24, "tensor": [[1.33, -0.12, -0.15], [0.02, 1.07, 0.08], [0.27, 0.11, 1.31]]}, {"site": "V", "mean": 4.23, "tensor": [[5.01, 0, -0.71], [0, 4.23, 0], [-0.37, 0, 3.45]]}, {"site": "As", "mean": 4.08, "tensor": [[3.85, 0, 0.22], [0, 4.47, 0], [-0.15, 0, 3.94]]}, {"site": "O1", "mean": -1.91, "tensor": [[-2.27, 0, 1.46], [0, -1.11, 0], [1.0, 0, -2.36]]}, {"site": "O2", "mean": -1.89, "tensor": [[-1.89, 0, 0.89], [0, -1.22, 0], [0.65, 0, -2.56]]}, {"site": "O3", "mean": -1.88, "tensor": [[-3.78, 0, -0.38], [0, -0.96, 0], [0.17, 0, -0.9]]}, {"site": "O4", "mean": -1.94, "tensor": [[-1.13, 0.14, 0.01], [0.21, -3.24, -0.47], [-0.14, -0.52, -1.44]]}], "infrared_active_frequencies_cm-1": [127, 153, 154, 178, 179, 190, 191, 224, 238, 240, 241, 248, 268, 272, 280, 312, 313, 333, 346, 354, 391, 396, 425, 426, 443, 467, 469, 477, 480, 526, 527, 786, 791, 804, 851, 864, 901, 924, 951, 1003], "permittivity_that_each_adds": [0.05, 0.0, 0.7, 0.0, 0.06, 0.11, 0.11, 0.01, 0.67, 0.09, 0.19, 0.19, 0.31, 0.09, 0.03, 0.55, 0.41, 0.1, 0.03, 0.04, 0.02, 0.01, 0.62, 0.73, 0.0, 0.02, 0.02, 0.02, 0.04, 0.08, 0.0, 0.16, 0.36, 0.33, 0.15, 0.03, 0.0, 0.03, 0.02, 0.02], "other_optical_frequencies_cm-1": [41, 77, 105, 123, 131, 131, 158, 160, 165, 173, 173, 183, 200, 212, 214, 238, 241, 243, 246, 252, 271, 283, 285, 293, 312, 323, 328, 330, 362, 383, 395, 398, 401, 406, 421, 426, 446, 465, 470, 479, 521, 563, 778, 804, 804, 804, 809, 834, 855, 872, 908, 917, 1004], "highest_polar_longitudinal_frequency_cm-1": 1025}, "ground_state": {"method": "r²SCAN+U", "program": "dft", "energy_above_hull_meV_per_atom": 0, "magnetic_order": "antiferromagnetic"}, "notes_on_the_results": {"notes": ["Of the 6.43 that the ions add to the mean permittivity, 0.73 comes from the vibration at 426 cm⁻¹ (kinetic energy 40% Li, 30% V and 25% O), 0.70 from that at 154 cm⁻¹ (56% Li and 43% O) and 0.67 from that at 238 cm⁻¹ (61% Li and 25% O). The polar vibrations' mean frequency, weighted by what each adds and taken over inverse squares, is 274 cm⁻¹.", "The lowest optical vibration's kinetic energy is 91% O, and the highest one's 81% O and 17% V.", "The structure's symmetry forbids piezoelectricity.", "For comparison, the crystal was relaxed again and calculated wholly in PBEsol, with a U of 2.4 eV on V. Its volume there is 0.1% smaller. Its gap on the k-mesh is then 1.75 eV. That gives a mean electronic permittivity of 4.15 and a static one of 11.5, with the lowest vibration at 16i cm⁻¹. That relaxation, and any run in PBEsol with phonons or Berry phases, count in this record's times, but not in its values."]}, "run_times": {"this_property": ["r²SCAN+U finite-difference Γ-point phonons with their ground state (32 atoms, 48 k-points, spin-polarised): 11 min on 16 vCPUs (AMD EPYC).", "r²SCAN+U single point with Berry-phase polarisation, 30 runs (32 atoms, 80 k-points, spin-polarised): 22 s to 2.3 min each on 16 vCPUs, summing to 26 min.", "HSE06 single point (32 atoms, 3×3×3 k-mesh, spin-polarised): 7.1 min on 16 vCPUs (Intel Xeon).", "HSE06 DFPT permittivity and Born charges with their ground state (32 atoms, 3×3×3 k-mesh, further k-points of its own for the field's response, spin-polarised): 22 min on 32 vCPUs (Intel Xeon).", "PBEsol+U single point, 2 runs (32 atoms, 36 k-points, spin-polarised): 31 to 57 s each on 4 vCPUs (Intel Xeon).", "PBEsol+U single point (32 atoms, 120 k-points, spin-polarised): 39 s on 16 vCPUs (Intel Xeon).", "PBEsol+U search for the lowest filling of the orbitals (32 atoms, 8 k-points, spin-polarised, light settings): 70 s on 4 vCPUs (Intel Xeon).", "PBEsol+U relaxation (32 atoms, 36 k-points, spin-polarised, 6 steps): 38 s on 16 vCPUs (Intel Xeon).", "PBEsol+U single point with band energies, 2 runs (32 atoms, 120 k-points, spin-polarised): 20 s (bands at 28 k-points) and 66 s (bands at 55 k-points) on 16 vCPUs.", "PBEsol+U DFPT Γ-point phonons, permittivity and Born charges with their ground state (32 atoms, 48 k-points, further k-points of its own for the field's response, spin-polarised): 9.8 min on 16 vCPUs (Intel Xeon).", "Together these used 27 vCPU-hours."]}}